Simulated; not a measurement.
{"formula": "Cr3Ga", "space_group": "Pm-3n", "property": "surface energy and work function", "of": {"face": "(1 1 1)", "termination": "half a plane of Cr, with Ga at 0.70 Å beneath it as cut"}, "method": {"name": "r²SCAN on a slab", "program": "dft", "known_error": "In our r²SCAN tests on four faces of Fe and Ni, work functions were 0.25 to 1.0 eV too low, and Fe's mean surface energy matched measurement; other magnets' are untested."}, "notes": ["The slab was started in the crystal's magnetic order, and no other was tried at the face.", "The surface stress is rough: in our test on one face of a metal, it went from 0.8 to 1.9 N/m with the mesh and the thickness.", "The moments are sizes, for each element's outermost atoms, however deep those lie. Each is within a sphere whose radius is about 0.4 of its atom's shortest bond, so a change in that bond at the face changes the value by that alone.", "The cut leaves half of one plane on each side, and a face that ends in a whole plane can have very different values.", "The cut breaks 41.5 Cr–Cr (2.44 to 3.13 Å) and 29.3 Cr–Ga (2.66 to 2.78 Å) bonds per nm², for the two new faces together.", "The slab is bare and stoichiometric. A learned potential (PET-OMat) chose its cut and starting positions, from which r²SCAN relaxed it. A reconstruction may have been missed, and no other thickness was tried.", "The remaining notes are on the crystal's structure and ground state.", "r²SCAN puts the magnetic metals Cr, Fe and Co too low in energy beside many of their compounds, so one that has been made can seem unstable, most of all where that element is among its competing phases.", "r²SCAN can give a metal moments that are too large, or that the real one lacks, and can choose the wrong order.", "r²SCAN's large moments on Cr made several metals' volumes over 5% too large in our tests."], "caution": "The crystal's structure or ground state is in some doubt; see the notes after the results.", "values": {"surface_energy_J_per_m2": 1.93, "work_function_eV": 4.0, "tensile_surface_stress_averaged_over_directions_N_per_m": 0.8, "outer_atoms_move_out_from_slab_middle_A": {"Cr": -0.14}, "moment_within_spheres_of_topmost_atoms_μB": {"Cr": 3.6}, "their_moment_within_spheres_in_the_crystal_μB": {"Cr": 2.96}}, "structure": {"cell": {"a": 4.859}, "sites": [["Cr", "6c", 0.25, 0, 0.5], ["Ga", "2a", 0, 0, 0]], "relaxed_in": "r²SCAN", "starting_structure": "a measured one from the Crystallography Open Database", "slab": {"atoms": 64, "thickness_A": 11.2, "surface_cell": {"a": 6.86, "b": 11.92, "gamma": 90.0}}}, "ground_state": {"method": "r²SCAN", "program": "dft", "energy_above_hull_meV_per_atom": 66, "magnetic_order": "antiferromagnetic"}, "notes_on_the_results": {"notes": ["Another cut of this face gives 1.83 J/m².", "The remaining notes are on the crystal's structure and ground state.", "Its volume ends 14% larger than in the measured structure from which it began, which is beyond the usual error.", "In its magnetic order, a distortion strains the crystal by up to 0.2% and shifts atoms by up to 0.09 Å, which is averaged out in the structure that is given."]}, "run_times": {"this_property": ["The learned potential PET-OMat, first guess at the structure, which DFT may not use (8 atoms): 9 s on 4 vCPUs (AMD EPYC).", "The learned potential PET-OMat, screening and relaxations of candidate slabs, 3 runs (at most 96 atoms): from 60 s (1 face) to 2.3 min (8 faces) on 16 vCPUs, summing to 5.0 min.", "r²SCAN relaxation in a fixed cell, 6 runs (spin-polarised, cell with vacuum): from 2.4 min (24 atoms, 48 k-points, 7 steps) to 9.8 min (64 atoms, 24 k-points, 11 steps) on 16 vCPUs (AMD EPYC), summing to 35 min.", "r²SCAN single point, 11 runs (spin-polarised): from 86 s (16 atoms, 896 k-points) to 6.1 min (64 atoms, 40 k-points, cell with vacuum) on 16 vCPUs (AMD EPYC), summing to 33 min.", "Together these used 20 vCPU-hours.", "These runs were for 6 cuts of its faces together."]}}